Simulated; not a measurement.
{"formula": "Rh7Te", "space_group": "Fm-3m", "property": "plasma frequency and Fermi velocity", "method": {"name": "r²SCAN", "program": "The DFT code and BoltzTraP2 26.3.1", "known_error": "In our tests on 28 metals, its plasma frequencies missed the measured ones by 13% in the median and were mostly too high, most of all in the magnets Fe and FeSn, at 1.7 and 2.6 times the measured."}, "notes": ["BoltzTraP2 interpolated the bands from 72 irreducible k-points. The sums over the Fermi surface are at 300 K, without spin–orbit coupling. The plasma frequency is Drude's, unscreened. All electrons are taken to have one mean free path λ, which isn't calculated. Correlations that make electrons heavier are left out."], "structure": {"cell": {"a": 7.734}, "sites": [["Rh", "4a", 0, 0, 0], ["Rh", "24d", 0, 0.25, 0.25], ["Te", "4b", 0.5, 0.5, 0.5]], "relaxed_in": "r²SCAN", "starting_structure": "a calculated one from the Alexandria database"}, "values": {"plasma_frequency_eV": 5.82, "rms_fermi_velocity_1e5_m_per_s": 4.5, "resistivity_times_mean_free_path_1e-16_ohm_m2": 6.87}, "ground_state": {"method": "r²SCAN", "program": "dft", "energy_above_hull_meV_per_atom": 87, "magnetic_order": "none"}, "notes_on_the_results": {"notes": ["On their own k-mesh, these sums have 0.92 states per eV and atom at the Fermi level."]}, "run_times": {"this_property": ["r²SCAN single point with band energies, 2 runs (8 atoms, 7×7×7 k-mesh): 9 s (bands at 72 k-points) and 10 s (bands at 35 k-points) on 4 vCPUs.", "r²SCAN single point with band energies (8 atoms, 7×7×7 k-mesh, bands at 320 k-points): 26 s on 16 vCPUs (AMD EPYC).", "BoltzTraP2, band interpolation and Boltzmann transport, 2 runs (8 atoms): 8 s (11 bands, 35 irreducible k-points) and 9 s (12 bands, 72 irreducible k-points) on 4 vCPUs (Intel Xeon).", "Together these used 9.3 vCPU-minutes."]}}